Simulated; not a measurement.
{"formula": "Hf3VFe8", "space_group": "R3m", "property": "orbital make-up of the electronic states", "method": {"name": "r²SCAN, with Löwdin's projections of the states", "program": "our DFT code", "known_error": "In our tests on 61 crystals, our DFT code and VASP agreed within 0.05 eV on a centre and 1 point on a share nine times in ten, but another choice of orbitals often changes a share by 10 to 60% of itself, and typically moves a centre by 0.1 eV, or by 0.3 for an early metal's d and 0.7 for a metal's p."}, "notes": ["Our DFT code projects the states on free atoms' orbitals, made orthogonal by Löwdin's method, and our own script averages over energy, so counts and shares are approximate.", "A shell's centre is the mean energy of the middle 80% of its filled states, over all its element's atoms, and its marks are the means around their 10% and 90% points. Its count includes its share of the bonds, so a formally empty shell has one too.", "Energies are from the Fermi level, and states are counted down to −12 eV, or −17 for Hf 5d and V 3d. A shell may have gaps between its marks, so its centre is a mean and needn't be a level. Weight in a distant band can pull a mark far out, and the centre too.", "Densities of states are of both spins, and are converged to about 5%, except beside narrow peaks and in dips. Those at the Fermi level are averaged over about 0.1 eV, so beside a steep edge they take in its tail.", "The rest of the states lies in shells that aren't named, such as most elements' outer s, or in no orbital, as between the atoms. Most metals' empty p shells aren't projected on, so their neighbours' counts and shares take in part of that weight.", "These states are calculated without spin–orbit coupling, which would split Hf 5d.", "The remaining notes are on the crystal's structure and ground state.", "r²SCAN puts the magnetic metals Cr, Fe and Co too low in energy beside many of their compounds, so one that has been made can seem unstable, most of all where that element is among its competing phases.", "r²SCAN can give a metal moments that are too large, or that the real one lacks, and can choose the wrong order."], "structure": {"cell": {"a": 4.926, "c": 24.103}, "sites": [["Hf", "3a", 0, 0, 0], ["Hf", "3a", 0, 0, 0.1264], ["Hf", "3a", 0, 0, 0.5042], ["V", "3a", 0, 0, 0.6278], ["Fe", "3a", 0, 0, 0.3143], ["Fe", "3a", 0, 0, 0.8148], ["Fe", "9b", 0.1665, 0.8335, 0.3972], ["Fe", "9b", 0.1672, 0.8328, 0.8987]], "relaxed_in": "r²SCAN", "starting_structure": "a calculated one from the Alexandria database"}, "values": {"filled_shells": {"Hf 5d": {"electrons_per_atom": 3.2, "centre_eV": -2.53, "lower_mark_eV": -4.7, "upper_mark_eV": -0.8}, "V 3d": {"electrons_per_atom": 3.8, "centre_eV": -2.11, "lower_mark_eV": -3.9, "upper_mark_eV": -0.7}, "Fe 3d": {"electrons_per_atom": 6.7, "centre_eV": -2.62, "lower_mark_eV": -4.4, "upper_mark_eV": -1.0}}, "states_at_the_fermi_level_per_eV_per_atom": 0.68, "mean_states_per_eV_per_atom_in_ranges_from_the_fermi_level": {"−1.5 to 0 eV": 1.04, "−0.3 to 0 eV": 0.66, "0 to 0.3 eV": 0.7, "0 to 1.5 eV": 1.12}, "shares_at_the_fermi_level_percent": {"Fe 3d": 50, "Hf 5d": 19, "V 3d": 15, "the rest": 16}, "states_at_the_fermi_level_per_eV_per_atom_of_its_element": {"Hf 5d": 0.53, "V 3d": 1.2, "Fe 3d": 0.52}}, "ground_state": {"method": "r²SCAN", "program": "our DFT code", "energy_above_hull_meV_per_atom": 42, "magnetic_order": "ferrimagnetic"}, "notes_on_the_results": {"notes": ["Within 1.5 eV of the Fermi level the density of states, per eV and atom and averaged over about 0.1 eV, is highest (2.06) at −1.35 eV. Within 1.5 eV of the Fermi level it is lowest (0.29) at −0.55 eV."]}, "run_times": {"this_property": ["Our DFT code, r²SCAN single point with density of states (12 atoms, 9×9×9 k-mesh, 16×16×16 k-mesh for the density of states, spin-polarised): 3.2 min on 16 vCPUs (AMD EPYC)."]}}